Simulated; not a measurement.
{"step": "CNH* → NH* + C*", "face": "NbSi₂(10-12)", "about": "Part of a network of reactions for the thermal atomic layer deposition of NbSi2 on itself. The slab was cut from the crystal at rev-vdW-DF2's lattice (a = 4.810, c = 6.607 Å), and is 7.6 Å thick, with its lowest 52% of atoms held and Si outermost. In rev-vdW-DF2 it had the lowest surface energy, by only 1 to 3%, of 24 endings of 6 low-index faces that aren't polar, each in its smallest cell, at chemical potentials midway between those of the film's equilibria with its two neighbouring solids. In rev-vdW-DF2's tests of this slab with Cl, CO and an adatom, a finer k-mesh than the energies' moved an energy of adsorption by up to 0.006 eV (0.5%), a wider cell (where the site was the same) by 0.01 eV (1.0%), and more held layers by 0.03 eV (2.5%), where the percentages are of those energies' mean size.", "method": "Plane-wave PAW DFT in our DFT code. rev-vdW-DF2 made the structures and vibrations, from starts that learned potentials proposed, and r²SCAN+rVV10, optB88-vdW and RPBE are single points on those structures. optB88-vdW is close kin to rev-vdW-DF2, so their agreement shows little, and RPBE has no dispersion, so it binds large fragments too weakly. A star marks what is adsorbed. Each fragment is alone in its cell on a clean face, where a film that grows is crowded and rough. Energies are electronic, with no zero-point energy unless they say so. The slab is Nb27Si60, with its lowest 45 atoms held, in a cell of 1.53 nm² by 22.5 Å, with a dipole correction. Its k-mesh is 2×2 shifted for structures and 3×3 shifted for energies, which are extrapolated from a Gaussian smearing of 0.2 eV. Each energy had a search for lower electronic states. rev-vdW-DF2's also tested for a magnet, and the other methods have spin only where it found one. Wavenumbers are with the slab held still, so by the reduced mass the stretch of a bond to one of its atoms is too low, by up to about half where that atom is much the lighter. Reactants and products are each at their lowest found, and apart, from runs that aren't among those timed here. Atoms count as bonded within 1.22 times the sum of their covalent radii plus 0.1 Å, and hollows of different stacking aren't told apart.", "search": "The learned potential PET-MAD began 18 scans and 40 guesses with the bonds half made, and refined the lowest, which it also tried at 24 other places. Another learned potential climbed from 32 copies of the lowest tops. DFT tried 3 of the lowest paths, and a lower one may exist. Moves between sites and conformers are taken to be faster than the step. One calculator jumped between all these structures, which is the likely cause of any warning on its trajectory's energy.", "known_errors": ["Against 15 barriers of small molecules on Ru, Rh, Ir and NiAl, derived from measurements (three are those of functionals that match molecular beams, one of them RPBE), the mean absolute error was 0.41 eV (46% of the mean size) in rev-vdW-DF2, 0.50 (55%) in r²SCAN+rVV10, 0.35 (39%) in optB88-vdW and 0.16 (18%) in RPBE. On average rev-vdW-DF2 put the 7 from the gas 0.56 eV (77%) too low, the 5 splittings on the surface 0.29 eV (31%) too low and the 3 recombinations 0.28 eV (22%) too high. In rev-vdW-DF2, 29 differences between them of over 0.2 eV (0.87 on average) were 58% off, and 86% had the right sign. So rev-vdW-DF2 missed our pass mark (0.2 eV and 25%, with differences under 50% off and 85% right in sign). RPBE met it. Trends between faces are barely tested. No measured case had a halogen, a precursor or a large ligand, or was on Mo or a silicide.", "A random 162 steps were searched again on PET-MAD alone, about three times as hard and from another seed. In rev-vdW-DF2 its top was over 0.1 eV lower (about 14% of a typical barrier) in 24, and that much higher in 11. Only 10 of the lower ones were converged saddles that lead to the products, and those were at most 0.5 eV lower.", "As a test of the program alone, VASP made r²SCAN+rVV10 single points on the same structures for 1099 steps of smaller fragments without spin. Its barriers differed from our DFT code's by a mean 0.004 eV (0.6% of their mean size), and by at most 0.03."], "outcome": "The top is a saddle that was converged on DFT's forces, with a negative curvature along its mode. DFT relaxations from its two sides gave the structures before and after it. Those could stop at 0.05 eV/Å, so either may be a shelf and no true minimum.", "top_above_the_reactants_eV": {"rev-vdW-DF2": 1.31, "r²SCAN+rVV10": 1.44, "optB88-vdW": 1.27, "RPBE": 1.37, "range": "0.17 eV, 13% of their mean size (0.17 eV without RPBE)"}, "reaction_energy_eV": {"rev-vdW-DF2": -0.43, "r²SCAN+rVV10": -0.41, "optB88-vdW": -0.53, "RPBE": -0.3, "range": "0.23 eV, 55% of their mean size (0.12 eV without RPBE)", "signs": "agree"}, "rates": {"about": "By transition-state theory, at kT/h over the highest in free energy of the top and the two sides, with no tunnelling, diffusion or count of equivalent paths. Where two fragments meet, a constant is per site, and is to be multiplied by both coverages. The adsorbate's atoms vibrate harmonically on a rigid slab, with imaginary modes and those under 50 cm⁻¹ raised to that, which understates the entropy of what is loosely bound.", "°C": [200, 300, 400], "forward": {"rev-vdW-DF2_zero_point_change_to_the_top_eV": -0.1, "rev-vdW-DF2_prefactor_over_the_top_at_300_°C_per_s": "1.6e+13", "log10_rate_constant_per_s": {"rev-vdW-DF2": [0.2, 2.6, 4.2], "r²SCAN+rVV10": [-1.1, 1.5, 3.3], "optB88-vdW": [0.7, 2.9, 4.5], "RPBE": [-0.3, 2.1, 3.8], "range": [1.8, 1.4, 1.2], "range_without_RPBE": [1.8, 1.4, 1.2]}}, "backward": {"rev-vdW-DF2_zero_point_change_to_the_top_eV": -0.03, "rev-vdW-DF2_prefactor_over_the_top_at_300_°C_per_s": "9.1e+12", "log10_rate_constant_per_s": {"rev-vdW-DF2": [-5.2, -2.0, 0.2], "r²SCAN+rVV10": [-6.4, -3.0, -0.6], "optB88-vdW": [-6.0, -2.6, -0.3], "RPBE": [-4.5, -1.4, 0.8], "range": [1.9, 1.6, 1.4], "range_without_RPBE": [1.2, 1.0, 0.8]}}}, "in_rev-vdW-DF2": {"apart": {"CNH*": "C to 1 Nb and 2 Si; N to 1 Nb and 1 Si", "C*": "C to 3 Nb and 3 Si", "NH*": "N to 2 Nb and 1 Si"}, "along_the_path": {"before": {"eV_against_the_top_on_the_structures_mesh": -0.95, "parting_C1–N2_Å": 1.41, "bonded": "C to 2 Nb and 1 Si; N to 1 Nb and 1 Si"}, "top": {"eV_against_the_top_on_the_structures_mesh": 0.0, "parting_C1–N2_Å": 2.05, "bonded": "C to 2 Nb and 1 Si; N to 1 Nb and 1 Si"}, "after": {"eV_against_the_top_on_the_structures_mesh": -0.96, "parting_C1–N2_Å": 3.14, "bonded": "C to 2 Nb and 1 Si; N to 1 Nb and 2 Si"}}, "at_the_top": {"bonds_to_the_slab_Å": {"C1–Si(s)": [1.82], "C1–Nb(s)": [2.08, 2.14], "N2–Si(s)": [1.74], "N2–Nb(s)": [2.23]}, "own_bonds_Å": {"N2–H3": 1.02}, "bader_charge_e": -2.47, "bader_charges_e": {"C1": -1.41, "N2": -1.46, "H3": 0.4}, "work_function_eV": {"clean": 4.98, "with_it": 4.79}, "d_band_centre_of_the_bonded_atoms_when_clean_eV": 0.6, "largest_move_of_a_slab_atom_Å": 0.28, "wavenumbers_cm-1": "332i 316 364 441 478 588 627 845 3486", "structure_Å": "C1 0.00 0.00 -0.02; N2 1.72 0.91 0.63; H3 1.87 0.58 1.58; Nb(s) -1.25 0.78 -1.48; Nb(s) 1.75 -0.41 -1.17; Si(s) -0.73 -1.67 -0.19; Si(s) 2.52 2.14 -0.30"}}, "notes_on_the_results": {"doubts": ["NH* moves an atom of the slab by 0.77 Å, so it doesn't simply lie on the face as that was cut."]}, "run_times": ["a search for a fragment's poses with the learned potential PET-MAD (90 atoms): 159 s on 16 vCPUs (Intel Xeon).", "a search for a step's saddles with the learned potential PET-MAD (90 atoms): 1,774 s on 16 vCPUs (Intel Xeon).", "rev-vdW-DF2 search for a saddle and its ends in our DFT code, with the learned potential PET-MAD choosing the steps (90 atoms): 1,793 s on 16 vCPUs (Intel Xeon).", "rev-vdW-DF2 relaxation of a slab in our DFT code (87 atoms): 33 s on 16 vCPUs (AMD EPYC).", "rev-vdW-DF2 single point on a slab in our DFT code, with a search for lower electronic states, 3 runs (87 to 90 atoms): 16 to 464 s each on 16 vCPUs (AMD EPYC, Intel Xeon).", "r²SCAN+rVV10 single point on a slab in our DFT code, with a search for lower electronic states, 2 runs (87 to 90 atoms): 126 to 368 s each on 16 vCPUs (AMD EPYC, Intel Xeon).", "optB88-vdW single point on a slab in our DFT code, with a search for lower electronic states, 2 runs (87 to 90 atoms): 36 to 172 s each on 16 vCPUs (AMD EPYC, Intel Xeon).", "RPBE single point on a slab in our DFT code, with a search for lower electronic states, 2 runs (87 to 90 atoms): 31 to 105 s each on 16 vCPUs (AMD EPYC, Intel Xeon).", "searches for saddles and their ends with a learned potential, and not DFT (90 atoms): 13 s on one shared H100.", "rev-vdW-DF2 force constants of an adsorbate by finite differences in our DFT code (90 atoms): 244 s on 16 vCPUs (AMD EPYC)."]}